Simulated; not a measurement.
{"formula": "MnBr2", "space_group": "P-3m1", "property": "refractive index and optical absorption", "method": {"name": "r²SCAN+U+rVV10 by independent particles, moved to HSE06's gap, without excitons, local fields, phonons or spin–orbit coupling", "program": "dft", "known_error": "We have no test on magnets, and in our tests on 54 other crystals with direct gaps over 1.2 eV, it missed the refractive index measured below the gap by 3% on average."}, "notes": ["In a magnet one shift for all transitions is crude, and those within an ion's own shell, which colour many such crystals, are missing. Local fields would lower the index and the absorption most for light polarised perpendicular to its layers. In our tests on four layered semiconductors, that index less the one within the layers was 0.2 to 0.6 too high, so a large birefringence may be half the real one, and a small one many times too small or of the wrong sign.", "The onsets share the error of HSE06's gap. We have no test on such salts of divalent manganese, and in our tests on ten ionic halides without moments, to which it gave 4 to 6 eV, HSE06 was 1.1 to 2.6 eV narrower than the measured band gap.", "The remaining notes are on the crystal's structure and ground state.", "In our tests on five chlorides and bromides, the gap in r²SCAN with a U was up to 1.5 eV too narrow.", "r²SCAN+U+rVV10 can choose the wrong magnetic order, or give one to a crystal that really has none."], "values": {"refractive_index_at_long_wavelengths": 1.95, "electronic_permittivity": 3.81, "refractive_index_at_589_nm": 2.0, "refractive_index_at_589_nm_by_polarisation": {"across c": 2.01, "along c": 1.97}, "birefringence_at_long_wavelengths": 0.043, "birefringence_at_589_nm": 0.048, "abbe_number": 30, "onset_of_direct_absorption_at_1_per_μm_eV": 4.9, "onset_above_band_gap_eV": 0.79, "onset_of_direct_absorption_at_10_per_μm_eV": 5.49, "direct_absorption_at_589_nm_per_μm": 0, "efficiency_of_an_ideal_solar_cell_0.5_μm_thick_by_direct_absorption_percent": 0.0}, "structure": {"cell": {"a": 3.861, "c": 6.243}, "sites": [["Mn", "1a", 0, 0, 0], ["Br", "2d", "1/3", "2/3", 0.243]], "relaxed_in": "r²SCAN+U+rVV10 (U = 1.7 eV on Mn)", "starting_structure": "a calculated one from the Materials Project"}, "ground_state": {"method": "r²SCAN+U+rVV10", "program": "dft", "energy_above_hull_meV_per_atom": 0, "magnetic_order": "antiferromagnetic"}, "notes_on_the_results": {"notes": ["Every transition is moved up by 0.62 eV, which makes the least direct gap 4.29 eV, as in HSE06. The band gap in HSE06 is 4.11 eV, and without phonons nothing is absorbed between the two.", "The transition across r²SCAN+U+rVV10's least direct gap is forbidden or nearly so: its Kane energy 2|p|²/m is under 0.01 eV. The first transition at that point whose mean Kane energy is 1 eV or more lies 1.74 eV higher.", "Direct absorption that is under 1 per μm, but can still matter in a thick piece, begins at the least direct gap of 4.29 eV.", "Some polarisation reaches 1 per μm at 4.57 eV, and at 5.15 eV all of them do, a spread of 0.57 eV. By axis, it is first reached at 5.15 eV across c and 4.57 eV along c.", "Up to 11 eV, the mean ε₂, smoothed, has peaks of 6.8 at 7.6 eV and 5.8 at 9.6 eV."]}, "run_times": {"this_property": ["HSE06 single point with band energies (6 atoms, 36 k-points, bands at 5 k-points, spin-polarised): 14 s on 16 vCPUs (AMD EPYC).", "r²SCAN+U+rVV10 single point with independent-particle optics, 2 runs (6 atoms, 288 k-points, spin-polarised): 22 s (1 k-point for the optics, 25 empty bands) and 2.5 min (40 empty bands) on 4 vCPUs (AMD EPYC).", "Together these used 15 vCPU-minutes."]}}